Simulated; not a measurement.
{"formula": "Ag2In2GeSe6", "space_group": "Cc", "property": "relaxed structure and ground state", "method": {"name": "BEEF-vdW", "program": "VASP 6.6.1", "in_general": "The crystal is relaxed with density functional theory in VASP, a plane-wave PAW code, using BEEF-vdW, a nonlocal van der Waals functional that was trained on molecules, solids and surfaces, with spin. DFT starts from a learned potential's guess (PET-MAD or PET-OMat) where that lies near the starting structure, and from the starting structure too where the guess goes far. A few collinear magnetic orders are tried wherever a moment survives, and the relaxation keeps the starting symmetry unless such an order lowers it. All this is at 0 K, for perfectly ordered crystals, without zero-point energy, spin–orbit coupling or a Hubbard U. VASP gives the energies, forces and stresses, and our own optimiser moves the atoms and the cell, with the stress corrected for the finite cutoff."}, "values": {"volume_Å3_per_atom": 28.62, "density_g_per_cm3": 5.23, "formation_energy_eV_per_atom": -0.368, "band_gap_eV": 0.51, "least_direct_gap_eV": 0.51, "magnetic_order": "none"}, "structure": {"cell": {"a": 13.138, "b": 7.77, "c": 13.064, "beta": 109.24}, "sites": [["Ag", "4a", 0, 0.0918, 0], ["Ag", "4a", 0.2008, 0.2975, 0.6601], ["In", "4a", 0.0174, 0.4089, 0.3072], ["In", "4a", 0.3396, 0.0627, 0.0054], ["Ge", "4a", 0.2718, 0.2314, 0.2492], ["Se", "4a", 0.0098, 0.2614, 0.4897], ["Se", "4a", 0.1972, 0.0126, 0.8068], ["Se", "4a", 0.1984, 0.2602, 0.0575], ["Se", "4a", 0.2228, 0.4811, 0.3301], ["Se", "4a", 0.3921, 0.2286, 0.6199], ["Se", "4a", 0.4628, 0.2444, 0.2966]], "relaxed_in": "BEEF-vdW", "starting_structure": "a measured one from the Crystallography Open Database", "before_relaxation": {"space_group": "Cc", "cell": {"a": 12.692, "b": 7.492, "c": 12.644, "beta": 109.5}, "sites": [["Ag", "4a", 0, 0.089, 0], ["Ag", "4a", 0.2027, 0.2947, 0.6597], ["In", "4a", 0.0205, 0.408, 0.3071], ["In", "4a", 0.3399, 0.0632, 0.0055], ["Ge", "4a", 0.2725, 0.2355, 0.2483], ["Se", "4a", 0.0091, 0.2639, 0.4894], ["Se", "4a", 0.1941, 0.0089, 0.8058], ["Se", "4a", 0.1966, 0.2661, 0.0553], ["Se", "4a", 0.2254, 0.4864, 0.3328], ["Se", "4a", 0.3925, 0.23, 0.62], ["Se", "4a", 0.4647, 0.2465, 0.294]]}}, "measured": ["Measured at an unlisted temperature: a = 12.692 Å, b = 7.492 Å, c = 12.644 Å and β = 109.50° (Krykhovets et al., Journal of Alloys and Compounds, 1999; COD 1509808). The relaxed volume is 11.1% larger. In the measured cell, the relaxed fractional coordinates put every atom within 0.06 Å of its measured place."], "notes_on_the_results": {"notes": ["Relaxed Ag₂In₂GeSe₆: space group Cc, 22 atoms in the primitive cell, 28.62 Å³ per atom, 5.23 g/cm³", "Neighbours: Ag1 and Ag2 have 4 Se at 2.75 to 2.94 Å [AgSe₄, with angles of 84 to 124°]. In1 and In2 have 4 Se at 2.66 to 2.70 Å [InSe₄, with angles of 90 to 119°]. Ge has 4 Se (1 at 2.37, 2 at 2.38 and 1 at 2.40 Å) [GeSe₄ tetrahedron, angles 105 to 118°]. Se1 and Se5 have 2 In at 2.67 to 2.69 Å and 2 Ag at 2.75 to 2.81 Å. Se2, Se3, Se4 and Se6 have 1 Ge at 2.37 to 2.40 Å, 1 In at 2.66 to 2.70 Å and 1 Ag at 2.75 to 2.94 Å. The shortest In–Ge distance is 3.81 Å and Ag–Ge 3.86 Å.", "Formation energy: −0.368 eV per atom, from fcc Ag (space group Fm-3m), tetragonal In (space group I4/mmm), Ge (space group Fd-3m) and trigonal Se (space group P3_121).", "Magnetism: no moments survive from a start with parallel spins.", "Band gap (BEEF-vdW): 0.51 eV, direct, at Γ."]}, "run_times": {"this_calculation": ["The learned potential PET-MAD, first guess at the structure, which DFT may not use (22 atoms): 12 s on 4 vCPUs (Intel Xeon).", "VASP, BEEF-vdW single point, 2 runs (22 atoms): 3.4 min (15 k-points, spin-polarised, light settings) and 3.9 min (32 k-points) on 32 vCPUs.", "The learned potential PET-OMat, finite-difference Hessian to precondition DFT's relaxation (22 atoms): 14 s on 4 vCPUs (AMD EPYC).", "VASP, BEEF-vdW relaxation (22 atoms, 18 k-points, 4 steps): 11 min on 32 vCPUs (AMD EPYC).", "VASP, BEEF-vdW single point with band energies (22 atoms, 32 k-points, bands at 82 k-points): 19 min on 32 vCPUs (AMD EPYC).", "Together these used 20 vCPU-hours."]}}